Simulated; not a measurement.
{"formula": "Rb2NpTa3O12", "space_group": "R-3m", "property": "band gap", "method": {"name": "HSE06, without phonons or spin–orbit coupling, but for the values that name the coupling", "program": "dft", "known_error": "In our three tests on gaps that end in an empty f level, HSE06 without spin–orbit coupling lay 0 to 1.1 eV above the measured optical gap."}, "notes": ["The change that spin–orbit coupling makes to the gap is from HSE06 made self-consistent with it.", "Coordinates of k are in the reciprocal axes of the conventional cell."], "structure": {"cell": {"a": 7.39, "c": 18.759}, "sites": [["Rb", "6c", 0, 0, 0.3941], ["Np", "3a", 0, 0, 0], ["Ta", "9d", 0.5, 0, 0.5], ["O", "18h", 0.1255, 0.8745, 0.185], ["O", "18h", 0.1276, 0.8724, 0.9379]], "relaxed_in": "r²SCAN", "starting_structure": "a calculated one from the Alexandria database"}, "values": {"band_gap_eV": 2.52, "gap_type": "direct", "valence_top_at": "zone-boundary point k = (0, 0.5, 1)", "conduction_bottom_at": "zone-boundary point k = (0, 0.5, 1)", "least_direct_gap_eV": 2.52, "band_gap_with_spin_orbit_eV": 2.24, "gap_type_with_spin_orbit": "indirect, but nearly direct", "least_direct_gap_with_spin_orbit_eV": 2.26}, "ground_state": {"method": "r²SCAN", "program": "dft", "energy_above_hull_meV_per_atom": 33, "band_gap_eV": 0.94, "band_gap_with_spin_orbit_eV": 0.79, "magnetic_order": "none"}, "notes_on_the_results": {"notes": ["The conduction bands are as low at Γ, to within 0.01 eV."]}, "run_times": {"this_property": ["HSE06 single point with band energies, 2 runs (18 atoms): 21 s (16 k-points, bands at 2 k-points) and 1.8 min (4×4×4 k-mesh, bands at 3 k-points) on 16 vCPUs.", "HSE06+SOC single point with band energies (18 atoms, 16 k-points, bands at 2 k-points): 3.8 min on 16 vCPUs (Intel Xeon).", "Together these used 95 vCPU-minutes."]}}